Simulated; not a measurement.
{"formula": "TlSmSe2", "space_group": "R-3m", "property": "band gap", "method": {"name": "HSE06, without phonons or spin–orbit coupling, but for the values that name the coupling", "program": "our DFT code", "known_error": "In our tests on six semiconductors with 4f electrons in the core, HSE06's gap was narrower than the measured one, mostly an edge of absorption, by 0.35 eV on average and by up to 0.6."}, "notes": ["Real 4f levels can lie within the gap, and absorb light below it.", "Coordinates of k are in the reciprocal axes of the conventional cell.", "The remaining notes are on the crystal's structure and ground state.", "Sm is calculated as trivalent, with its 4f electrons held in the core, so their moment and levels are left out. Its PAW file is pslibrary's, regenerated with an added f projector that was set by agreement with VASP.", "The ground state's values with spin–orbit coupling are our DFT code's without it, plus the changes that VASP finds in r²SCAN, since our DFT code can't add it with our PAW files that hold 4f electrons in the core."], "structure": {"cell": {"a": 4.217, "c": 23.036}, "sites": [["Tl", "3a", 0, 0, 0], ["Sm", "3b", 0, 0, 0.5], ["Se", "6c", 0, 0, 0.2369]], "relaxed_in": "r²SCAN+rVV10", "starting_structure": "a calculated one from the Materials Project"}, "values": {"band_gap_eV": 1.66, "gap_type": "indirect", "valence_top_at": "zone-boundary point k = (0, 0, 1.5)", "conduction_bottom_at": "zone-boundary point k = (0, 0.5, 1)", "least_direct_gap_eV": 2.48, "least_direct_gap_at": "zone-boundary point k = (0, 0, 1.5)", "band_gap_with_spin_orbit_eV": 1.62, "least_direct_gap_with_spin_orbit_eV": 2.31}, "ground_state": {"method": "r²SCAN+rVV10", "program": "our DFT code", "energy_above_hull_meV_per_atom": 0, "band_gap_eV": 1.35, "band_gap_with_spin_orbit_eV": 1.31, "magnetic_order_without_4f_moments": "none"}, "notes_on_the_results": {"notes": ["The gap with spin–orbit coupling is HSE06's, less the 0.04 eV that the coupling takes from the gap in VASP's r²SCAN on this structure. That is only an estimate. The least direct gap with it is estimated in the same way. The coupling can't be added in our DFT code, since our PAW files with 4f electrons in the core are only scalar-relativistic."]}, "run_times": {"this_property": ["Our DFT code, HSE06 single point with band energies (4 atoms, 196 k-points, bands at 3 k-points): 67 s on 16 vCPUs (AMD EPYC)."]}}